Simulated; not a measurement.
{"material": "amorphous Al₀.₆Ta₀.₄O₁.₉ on Ge", "family": "amorphous insulators on silicon, germanium and other cubic channels", "design": {"channel": "Ge", "host": "Al", "guest": "Ta", "share": 0.4, "nitrogen": 0}, "what": "one periodic stack of amorphous Al₀.₆Ta₀.₄O₁.₉ and Ge(001), with two interfaces", "formula": "Al29Ta19Ge88O107", "method": "A stack is periodic, with two abrupt interfaces on Ge(001), and has no native oxide, interlayer, hydrogen or fixed charge. The insulator has just enough extra anions to take the electrons of the faces' cut bonds. The insulator was melted and quenched between the faces by the learned potential PET-MAD, with every mass set to 25 u, under restraints that keep the channel whole, its back bonds free of anions, the anions apart and the film unpolarised. Then r²SCAN relaxed it for up to about eight steps at one k-point, with the channel's inner planes held, and lined up the two sides by the potentials at their atoms. The insulator's edges are medians over 6 cells of the glass alone, which PET-MAD quenched and r²SCAN relaxed. They are from PBE0 with 1/ε∞ of exact exchange, in one snapshot of PET-MAD's zero-point and 300 K vibrations. The channel's edges are HSE06's at r²SCAN's lattice, with the valence edge raised as spin–orbit coupling raises r²SCAN's. The code is our DFT code, but for the channel's lattice and spin–orbit shift and the glass's ε∞, which are VASP's.", "check_against_measurements": {"summary": "This method failed its check, against internal photoemission from one group on 12 channels and photoemission from seven groups on silicon. Between channels, a change in the insulator's conduction edge over the channel's valence edge was 0.68 eV off (root mean square), where 0.5 was allowed and predicting no change gives 0.70. A change of insulator was 0.69 eV off for electrons, against 0.64, and 0.87 for holes, against 0.92. Without silica, both were about twice as far off as predicting no change. Against internal photoemission, the conduction edges of insulators other than silica lay 0.5 eV too low on silicon, on average, and 0.5 eV too high on germanium. Barriers for holes were 0.7 eV too high on average, and Al₂O₃'s and HfO₂'s on silicon 0.9 to 2.3 eV too high. Nine of the alloy channels weren't compared, SiGe among them. The channel's gap, which the barrier for electrons subtracts, is unchecked, as are the density, the permittivity and the bonds.", "properties": {}}, "caveats": ["The potential feels no long-range field, and it sets where the ions near the interface end up, and so the interface's dipole. Melting eight pairs again in r²SCAN moved their mean barriers by up to 0.7 eV, and the standard errors leave that out.", "A stack has a gap if r²SCAN gives it over 0.3 eV at its one k-point. The others are averaged in, and the mean is unsound if they are the majority.", "By our own rule, a cell is partly crystallised if its cations' strongest Bragg peak is over half a perfect crystal's. Glassy ones have 0.15 to 0.4 of it, and some lie between.", "The hybrid's gaps of these glasses can miss those of real films by about 2 eV either way. Silica's is 9.9 eV against a measured 8.9 (Afanas'ev and Stesmans, 2000)."], "against_photoemission": "This very pair wasn't compared. In the check's Al₂O₃ on Ge, the insulator's conduction edge over the channel's valence edge is 0.58 eV above one group's measured value, and the barrier for holes is 0.48 eV above what follows from that group's gap of the insulator. This design may miss by another amount.", "this_stack": {"electron_barrier_ev": 2.633, "hole_barrier_ev": 3.237, "r2scan_gap_at_one_k_point_ev": 0.736}, "mean_of_all_stacks": {"electron_barrier_ev": 2.31, "hole_barrier_ev": 3.56, "percent_with_a_gap": 100.0}, "partly_crystallised": false, "strongest_bragg_peak_of_the_cations": 0.173, "mean_atom_of_the_channel_faces": {"bonds_to_insulator_anions": 2.062, "bonds_to_insulator_cations": 0.0, "bonds_along_the_face": 0.0, "share_with_under_four_bonds": 0.0}, "largest_force_left_ev_angstrom": 0.055, "quench_ps": 14.7, "structure_from_learned_potential": {"lattice_angstrom": [[11.361, 0.0, 0.0], [0.0, 11.361, 0.0], [0.0, 0.0, 32.85]], "sites_fractional": [["Ge", 0.0037, 0.0041, 0.426], ["Ge", 0.1932, 0.2238, 0.4393], ["Ge", 0.0012, 0.4948, 0.4252], ["Ge", 0.2867, 0.788, 0.4315], ["Ge", 0.4929, 0.995, 0.4227], ["Ge", 0.7807, 0.2901, 0.429], ["Ge", 0.5292, 0.4925, 0.4333], ["Ge", 0.7903, 0.8071, 0.4392], ["Ge", 0.1249, 0.3684, 0.3851], ["Ge", 0.3609, 0.1369, 0.3919], ["Ge", 0.1368, 0.8797, 0.3874], ["Ge", 0.3837, 0.6218, 0.3946], ["Ge", 0.6352, 0.3817, 0.3834], ["Ge", 0.8757, 0.1324, 0.3877], ["Ge", 0.6393, 0.8761, 0.3884], ["Ge", 0.8786, 0.6464, 0.3939], ["Ge", 0.9993, 0.2495, 0.3433], ["Ge", 0.2537, 0.0078, 0.3451], ["Ge", 0.0052, 0.7541, 0.3468], ["Ge", 0.2572, 0.5023, 0.3479], ["Ge", 0.499, 0.2519, 0.3469], ["Ge", 0.7524, 0.0052, 0.3452], ["Ge", 0.5047, 0.7471, 0.3481], ["Ge", 0.7612, 0.5147, 0.346], ["Ge", 0.125, 0.125, 0.3026], ["Ge", 0.375, 0.375, 0.3026], ["Ge", 0.125, 0.625, 0.3026], ["Ge", 0.375, 0.875, 0.3026], ["Ge", 0.625, 0.125, 0.3026], ["Ge", 0.875, 0.375, 0.3026], ["Ge", 0.625, 0.625, 0.3026], ["Ge", 0.875, 0.875, 0.3026], ["Ge", 0.0, 0.0, 0.2594], ["Ge", 0.25, 0.25, 0.2594], ["Ge", 0.0, 0.5, 0.2594], ["Ge", 0.25, 0.75, 0.2594], ["Ge", 0.5, 0.0, 0.2594], ["Ge", 0.75, 0.25, 0.2594], ["Ge", 0.5, 0.5, 0.2594], ["Ge", 0.75, 0.75, 0.2594], ["Ge", 0.125, 0.375, 0.2161], ["Ge", 0.375, 0.125, 0.2161], ["Ge", 0.125, 0.875, 0.2161], ["Ge", 0.375, 0.625, 0.2161], ["Ge", 0.625, 0.375, 0.2161], ["Ge", 0.875, 0.125, 0.2161], ["Ge", 0.625, 0.875, 0.2161], ["Ge", 0.875, 0.625, 0.2161], ["Ge", 0.0, 0.25, 0.1729], ["Ge", 0.25, 0.0, 0.1729], ["Ge", 0.0, 0.75, 0.1729], ["Ge", 0.25, 0.5, 0.1729], ["Ge", 0.5, 0.25, 0.1729], ["Ge", 0.75, 0.0, 0.1729], ["Ge", 0.5, 0.75, 0.1729], ["Ge", 0.75, 0.5, 0.1729], ["Ge", 0.125, 0.125, 0.1297], ["Ge", 0.375, 0.375, 0.1297], ["Ge", 0.125, 0.625, 0.1297], ["Ge", 0.375, 0.875, 0.1297], ["Ge", 0.625, 0.125, 0.1297], ["Ge", 0.875, 0.375, 0.1297], ["Ge", 0.625, 0.625, 0.1297], ["Ge", 0.875, 0.875, 0.1297], ["Ge", 0.0083, 0.9958, 0.0848], ["Ge", 0.2504, 0.2448, 0.0868], ["Ge", 0.997, 0.5035, 0.0864], ["Ge", 0.2426, 0.7593, 0.0842], ["Ge", 0.4979, 0.9999, 0.0842], ["Ge", 0.7521, 0.2437, 0.0865], ["Ge", 0.5004, 0.5005, 0.0896], ["Ge", 0.7542, 0.7415, 0.0866], ["Ge", 0.1196, 0.3701, 0.0482], ["Ge", 0.3724, 0.1276, 0.04], ["Ge", 0.1293, 0.8857, 0.0334], ["Ge", 0.3689, 0.6213, 0.0499], ["Ge", 0.6197, 0.3711, 0.0487], ["Ge", 0.88, 0.1174, 0.0439], ["Ge", 0.6189, 0.857, 0.0461], ["Ge", 0.8791, 0.6247, 0.039], ["Ge", 0.9857, 0.2662, 0.0027], ["Ge", 0.2664, 0.0154, 0.9858], ["Ge", 0.9782, 0.7737, 0.9922], ["Ge", 0.2508, 0.4913, 0.0099], ["Ge", 0.4705, 0.2878, 0.0035], ["Ge", 0.7665, 0.9644, 0.0096], ["Ge", 0.5076, 0.7104, 0.0041], ["Ge", 0.7427, 0.4854, 0.0047], ["Ta", 0.3973, 0.1298, 0.7344], ["O", 0.732, 0.3801, 0.8827], ["O", 0.6639, 0.0291, 0.9759], ["O", 0.1792, 0.4311, 0.9189], ["O", 0.3239, 0.0663, 0.8611], ["O", 0.5094, 0.3015, 0.8544], ["Ta", 0.0378, 0.7867, 0.8836], ["O", 0.1806, 0.3156, 0.6528], ["O", 0.3025, 0.5177, 0.6157], ["Al", 0.2945, 0.8624, 0.7253], ["O", 0.1795, 0.1507, 0.5484], ["O", 0.5399, 0.244, 0.9588], ["O", 0.189, 0.4163, 0.7312], ["O", 0.0223, 0.7324, 0.942], ["O", 0.3292, 0.2878, 0.9061], ["O", 0.655, 0.3491, 0.7701], ["Al", 0.1976, 0.0533, 0.8907], ["Ta", 0.5558, 0.2237, 0.4918], ["O", 0.1657, 0.7822, 0.7393], ["O", 0.7761, 0.1451, 0.7507], ["Ta", 0.2882, 0.2852, 0.5436], ["Ta", 0.5369, 0.8282, 0.7865], ["O", 0.4302, 0.4877, 0.7606], ["O", 0.6171, 0.1834, 0.5408], ["O", 0.6693, 0.6634, 0.909], ["O", 0.8306, 0.3001, 0.8131], ["O", 0.6238, 0.5023, 0.8231], ["O", 0.644, 0.7967, 0.8353], ["O", 0.5564, 0.2889, 0.6161], ["Ta", 0.8667, 0.5709, 0.722], ["Ta", 0.5886, 0.518, 0.7675], ["O", 0.758, 0.3586, 0.5675], ["O", 0.7266, 0.1136, 0.6089], ["Al", 0.6688, 0.2373, 0.5866], ["Ta", 0.2839, 0.6871, 0.8471], ["O", 0.5038, 0.3667, 0.4662], ["Al", 0.161, 0.7069, 0.6874], ["Al", 0.4858, 0.286, 0.9105], ["O", 0.1664, 0.07, 0.6661], ["O", 0.8684, 0.5859, 0.5946], ["O", 0.3986, 0.8932, 0.4476], ["O", 0.6504, 0.1537, 0.8267], ["O", 0.4894, 0.9795, 0.8125], ["O", 0.9823, 0.9606, 0.7089], ["O", 0.8198, 0.7342, 0.7146], ["O", 0.257, 0.8318, 0.6726], ["Al", 0.8447, 0.339, 0.5207], ["O", 0.5311, 0.1277, 0.8956], ["O", 0.9473, 0.3307, 0.8799], ["O", 0.8951, 0.3877, 0.4426], ["Ta", 0.7036, 0.8072, 0.8854], ["O", 0.2559, 0.6703, 0.5468], ["O", 0.981, 0.2611, 0.5136], ["O", 0.9826, 0.7293, 0.5214], ["Ta", 0.8538, 0.3686, 0.9269], ["O", 0.7348, 0.282, 0.4827], ["O", 0.2021, 0.3031, 0.4858], ["O", 0.3301, 0.2679, 0.5988], ["O", 0.5444, 0.0783, 0.7214], ["O", 0.6021, 0.6828, 0.767], ["Al", 0.3309, 0.4461, 0.9051], ["O", 0.9255, 0.0753, 0.5555], ["O", 0.0713, 0.6829, 0.5903], ["O", 0.7155, 0.4619, 0.951], ["O", 0.7475, 0.9591, 0.6871], ["Al", 0.17, 0.2699, 0.9212], ["Al", 0.7302, 0.515, 0.5823], ["O", 0.1156, 0.181, 0.8767], ["O", 0.3412, 0.5469, 0.8652], ["Al", 0.6344, 0.6692, 0.5008], ["O", 0.9487, 0.5018, 0.9326], ["Al", 0.034, 0.0992, 0.6908], ["Ta", 0.4616, 0.122, 0.8368], ["O", 0.133, 0.9023, 0.5965], ["O", 0.6097, 0.5929, 0.9934], ["O", 0.0917, 0.5073, 0.4673], ["Ta", 0.2412, 0.4568, 0.6697], ["Al", 0.6884, 0.0316, 0.7275], ["Al", 0.2277, 0.0009, 0.5631], ["O", 0.4005, 0.2016, 0.5126], ["O", 0.9286, 0.472, 0.5226], ["O", 0.6334, 0.5795, 0.4567], ["O", 0.1009, 0.934, 0.8924], ["O", 0.3516, 0.3858, 0.987], ["Al", 0.8013, 0.2974, 0.7592], ["Al", 0.358, 0.7629, 0.5182], ["Ta", 0.118, 0.7871, 0.5492], ["Al", 0.894, 0.6156, 0.5407], ["O", 0.3097, 0.8858, 0.5437], ["O", 0.0159, 0.7508, 0.6673], ["Al", 0.1038, 0.7023, 0.7796], ["Ta", 0.6653, 0.3383, 0.8339], ["O", 0.9495, 0.1257, 0.6458], ["Ta", 0.8708, 0.0429, 0.6071], ["Al", 0.0932, 0.5597, 0.9321], ["O", 0.2164, 0.1049, 0.9429], ["Al", 0.7614, 0.0707, 0.8009], ["O", 0.2436, 0.7508, 0.4797], ["O", 0.4942, 0.7043, 0.5147], ["O", 0.1722, 0.5857, 0.9779], ["O", 0.302, 0.045, 0.6102], ["O", 0.1673, 0.419, 0.5482], ["Al", 0.9875, 0.6241, 0.6318], ["O", 0.113, 0.7748, 0.8281], ["Al", 0.2836, 0.5282, 0.753], ["O", 0.0841, 0.1072, 0.4605], ["Ta", 0.8813, 0.8592, 0.6833], ["O", 0.4051, 0.1994, 0.7877], ["Ta", 0.9836, 0.2269, 0.8385], ["O", 0.4407, 0.8391, 0.7405], ["O", 0.8781, 0.7798, 0.8737], ["O", 0.2888, 0.011, 0.7387], ["O", 0.1331, 0.6428, 0.8866], ["Al", 0.0673, 0.4003, 0.5061], ["O", 0.0699, 0.3053, 0.8], ["O", 0.1018, 0.9542, 0.5249], ["O", 0.7083, 0.5207, 0.7257], ["O", 0.2195, 0.6038, 0.7938], ["O", 0.357, 0.2007, 0.6867], ["O", 0.0313, 0.266, 0.9512], ["O", 0.9093, 0.3986, 0.7411], ["O", 0.4136, 0.4252, 0.6685], ["O", 0.9004, 0.9152, 0.4522], ["Ta", 0.4611, 0.4201, 0.6135], ["Al", 0.2662, 0.53, 0.5649], ["Ta", 0.6739, 0.0782, 0.9219], ["O", 0.4087, 0.7472, 0.8145], ["O", 0.4673, 0.6975, 0.9513], ["O", 0.7325, 0.5988, 0.536], ["O", 0.7807, 0.199, 0.9271], ["O", 0.8598, 0.8732, 0.9788], ["O", 0.9026, 0.5425, 0.6696], ["Al", 0.4305, 0.832, 0.9257], ["O", 0.5907, 0.5198, 0.6051], ["O", 0.7256, 0.7861, 0.4855], ["O", 0.4841, 0.4529, 0.9203], ["Al", 0.0599, 0.3367, 0.7472], ["O", 0.1206, 0.5685, 0.6575], ["O", 0.3273, 0.7938, 0.8883], ["Al", 0.2147, 0.9448, 0.6396], ["O", 0.0361, 0.2045, 0.7261], ["O", 0.3647, 0.918, 0.9635], ["Al", 0.5878, 0.561, 0.9379], ["O", 0.5692, 0.0931, 0.4577], ["O", 0.6884, 0.9483, 0.7743], ["O", 0.2776, 0.6071, 0.7068], ["O", 0.9018, 0.0862, 0.8242], ["Al", 0.0434, 0.1069, 0.5208], ["O", 0.8581, 0.3535, 0.9906], ["O", 0.8703, 0.8833, 0.6239], ["O", 0.392, 0.4324, 0.5528], ["O", 0.7654, 0.9745, 0.8923], ["O", 0.5703, 0.8881, 0.9116], ["Al", 0.2667, 0.1787, 0.6422], ["O", 0.989, 0.6226, 0.7584]]}, "structure_after_r2scan": {"lattice_angstrom": [[11.361, 0.0, 0.0], [0.0, 11.361, 0.0], [0.0, 0.0, 32.85]], "sites_fractional": [["Ge", 0.0013, 0.0015, 0.4252], ["Ge", 0.1877, 0.222, 0.4385], ["Ge", 0.9982, 0.4935, 0.4245], ["Ge", 0.2851, 0.7851, 0.4301], ["Ge", 0.4882, 0.9928, 0.4216], ["Ge", 0.7787, 0.2894, 0.4278], ["Ge", 0.5266, 0.4903, 0.433], ["Ge", 0.7858, 0.8071, 0.4381], ["Ge", 0.1212, 0.3683, 0.3848], ["Ge", 0.3576, 0.1344, 0.3918], ["Ge", 0.1354, 0.8778, 0.387], ["Ge", 0.3815, 0.6194, 0.3948], ["Ge", 0.6324, 0.3809, 0.3832], ["Ge", 0.8738, 0.1307, 0.3878], ["Ge", 0.6363, 0.8771, 0.3878], ["Ge", 0.8772, 0.6463, 0.3945], ["Ge", 0.9974, 0.248, 0.3429], ["Ge", 0.2518, 0.0062, 0.3443], ["Ge", 0.0031, 0.7523, 0.3461], ["Ge", 0.2564, 0.5007, 0.3473], ["Ge", 0.4971, 0.2505, 0.3464], ["Ge", 0.7514, 0.0041, 0.3444], ["Ge", 0.5033, 0.7452, 0.3477], ["Ge", 0.7606, 0.5134, 0.3458], ["Ge", 0.125, 0.125, 0.3026], ["Ge", 0.375, 0.375, 0.3026], ["Ge", 0.125, 0.625, 0.3026], ["Ge", 0.375, 0.875, 0.3026], ["Ge", 0.625, 0.125, 0.3026], ["Ge", 0.875, 0.375, 0.3026], ["Ge", 0.625, 0.625, 0.3026], ["Ge", 0.875, 0.875, 0.3026], ["Ge", 0.0, 0.0, 0.2594], ["Ge", 0.25, 0.25, 0.2594], ["Ge", 0.0, 0.5, 0.2594], ["Ge", 0.25, 0.75, 0.2594], ["Ge", 0.5, 0.0, 0.2594], ["Ge", 0.75, 0.25, 0.2594], ["Ge", 0.5, 0.5, 0.2594], ["Ge", 0.75, 0.75, 0.2594], ["Ge", 0.125, 0.375, 0.2161], ["Ge", 0.375, 0.125, 0.2161], ["Ge", 0.125, 0.875, 0.2161], ["Ge", 0.375, 0.625, 0.2161], ["Ge", 0.625, 0.375, 0.2161], ["Ge", 0.875, 0.125, 0.2161], ["Ge", 0.625, 0.875, 0.2161], ["Ge", 0.875, 0.625, 0.2161], ["Ge", 0.0, 0.25, 0.1729], ["Ge", 0.25, 0.0, 0.1729], ["Ge", 0.0, 0.75, 0.1729], ["Ge", 0.25, 0.5, 0.1729], ["Ge", 0.5, 0.25, 0.1729], ["Ge", 0.75, 0.0, 0.1729], ["Ge", 0.5, 0.75, 0.1729], ["Ge", 0.75, 0.5, 0.1729], ["Ge", 0.125, 0.125, 0.1297], ["Ge", 0.375, 0.375, 0.1297], ["Ge", 0.125, 0.625, 0.1297], ["Ge", 0.375, 0.875, 0.1297], ["Ge", 0.625, 0.125, 0.1297], ["Ge", 0.875, 0.375, 0.1297], ["Ge", 0.625, 0.625, 0.1297], ["Ge", 0.875, 0.875, 0.1297], ["Ge", 0.0071, 0.9965, 0.0851], ["Ge", 0.25, 0.245, 0.087], ["Ge", 0.9961, 0.504, 0.0865], ["Ge", 0.2416, 0.7603, 0.085], ["Ge", 0.4973, 0.9996, 0.0848], ["Ge", 0.7514, 0.2442, 0.0869], ["Ge", 0.5002, 0.5008, 0.0899], ["Ge", 0.7531, 0.7415, 0.0866], ["Ge", 0.119, 0.3704, 0.0482], ["Ge", 0.3723, 0.1275, 0.0401], ["Ge", 0.1275, 0.8854, 0.0335], ["Ge", 0.3676, 0.6227, 0.0505], ["Ge", 0.6192, 0.3712, 0.0487], ["Ge", 0.8784, 0.118, 0.0438], ["Ge", 0.617, 0.8574, 0.0459], ["Ge", 0.8769, 0.6238, 0.0384], ["Ge", 0.9827, 0.2673, 0.0034], ["Ge", 0.2637, 0.0146, 0.9869], ["Ge", 0.9753, 0.7744, 0.9932], ["Ge", 0.2513, 0.4916, 0.0105], ["Ge", 0.4703, 0.2876, 0.0041], ["Ge", 0.765, 0.9649, 0.0101], ["Ge", 0.5065, 0.7093, 0.0047], ["Ge", 0.7407, 0.4855, 0.0051], ["Ta", 0.3938, 0.1284, 0.734], ["O", 0.7283, 0.3796, 0.8831], ["O", 0.6609, 0.0291, 0.9767], ["O", 0.1752, 0.4301, 0.9198], ["O", 0.3185, 0.0667, 0.8618], ["O", 0.504, 0.3005, 0.855], ["Ta", 0.0342, 0.7854, 0.8845], ["O", 0.1748, 0.3112, 0.6536], ["O", 0.2945, 0.5139, 0.6154], ["Al", 0.2928, 0.8585, 0.7248], ["O", 0.1746, 0.1477, 0.5479], ["O", 0.5376, 0.2434, 0.959], ["O", 0.1863, 0.4118, 0.7319], ["O", 0.0207, 0.7303, 0.9433], ["O", 0.3248, 0.2864, 0.9074], ["O", 0.651, 0.3475, 0.7708], ["Al", 0.1931, 0.0522, 0.8919], ["Ta", 0.553, 0.2199, 0.4905], ["O", 0.1645, 0.7793, 0.7396], ["O", 0.7712, 0.1441, 0.7515], ["Ta", 0.2833, 0.2819, 0.5429], ["Ta", 0.5335, 0.8261, 0.7872], ["O", 0.4267, 0.4864, 0.7604], ["O", 0.6168, 0.1798, 0.5393], ["O", 0.6652, 0.6631, 0.91], ["O", 0.8269, 0.2985, 0.8136], ["O", 0.617, 0.4999, 0.8237], ["O", 0.6401, 0.7969, 0.8366], ["O", 0.5482, 0.2862, 0.6134], ["Ta", 0.8635, 0.569, 0.7219], ["Ta", 0.5847, 0.5169, 0.7679], ["O", 0.7526, 0.3576, 0.5663], ["O", 0.7239, 0.118, 0.6106], ["Al", 0.6638, 0.2354, 0.5852], ["Ta", 0.2794, 0.6857, 0.8476], ["O", 0.5, 0.3628, 0.4651], ["Al", 0.1567, 0.7029, 0.6875], ["Al", 0.4815, 0.2842, 0.9108], ["O", 0.1642, 0.0658, 0.6666], ["O", 0.8647, 0.5826, 0.5944], ["O", 0.3971, 0.8889, 0.4468], ["O", 0.6459, 0.153, 0.8273], ["O", 0.4853, 0.9769, 0.8137], ["O", 0.9804, 0.9558, 0.7093], ["O", 0.8159, 0.7318, 0.7145], ["O", 0.2537, 0.8276, 0.6723], ["Al", 0.8398, 0.3365, 0.5197], ["O", 0.5264, 0.1267, 0.8961], ["O", 0.9436, 0.3298, 0.8804], ["O", 0.892, 0.3864, 0.4419], ["Ta", 0.6996, 0.807, 0.8867], ["O", 0.2496, 0.664, 0.5451], ["O", 0.976, 0.2583, 0.5126], ["O", 0.9787, 0.7271, 0.5222], ["Ta", 0.8503, 0.3686, 0.9272], ["O", 0.7316, 0.2802, 0.4814], ["O", 0.1986, 0.2998, 0.4852], ["O", 0.3226, 0.2651, 0.5985], ["O", 0.5404, 0.075, 0.7218], ["O", 0.6021, 0.6817, 0.7686], ["Al", 0.3266, 0.4445, 0.9057], ["O", 0.9228, 0.077, 0.5569], ["O", 0.0706, 0.6767, 0.5908], ["O", 0.7122, 0.4615, 0.9515], ["O", 0.7452, 0.9578, 0.688], ["Al", 0.1645, 0.2696, 0.9215], ["Al", 0.7255, 0.5134, 0.5817], ["O", 0.1111, 0.1796, 0.8778], ["O", 0.3358, 0.5457, 0.8659], ["Al", 0.6303, 0.6686, 0.5004], ["O", 0.9458, 0.5012, 0.9337], ["Al", 0.0324, 0.0947, 0.6916], ["Ta", 0.4563, 0.1207, 0.8371], ["O", 0.1257, 0.8992, 0.5971], ["O", 0.6067, 0.5914, 0.9938], ["O", 0.0885, 0.5035, 0.4669], ["Ta", 0.2369, 0.4526, 0.6697], ["Al", 0.6847, 0.0298, 0.7283], ["Al", 0.2193, 0.9977, 0.5627], ["O", 0.3985, 0.2001, 0.5129], ["O", 0.9235, 0.4695, 0.5218], ["O", 0.6303, 0.5757, 0.4573], ["O", 0.0972, 0.9324, 0.8936], ["O", 0.3523, 0.3858, 0.9883], ["Al", 0.7974, 0.2964, 0.7597], ["Al", 0.3514, 0.7578, 0.5172], ["Ta", 0.1145, 0.783, 0.5499], ["Al", 0.8895, 0.613, 0.5403], ["O", 0.2975, 0.8768, 0.5445], ["O", 0.0117, 0.7465, 0.6675], ["Al", 0.101, 0.7002, 0.7799], ["Ta", 0.6606, 0.3369, 0.8344], ["O", 0.9473, 0.1228, 0.6471], ["Ta", 0.8663, 0.0436, 0.608], ["Al", 0.0901, 0.5602, 0.933], ["O", 0.2116, 0.1033, 0.9442], ["Al", 0.7572, 0.07, 0.8016], ["O", 0.2402, 0.748, 0.4782], ["O", 0.4898, 0.7044, 0.5141], ["O", 0.1738, 0.5852, 0.9779], ["O", 0.2955, 0.0416, 0.6094], ["O", 0.1605, 0.4144, 0.5477], ["Al", 0.9832, 0.6198, 0.6317], ["O", 0.1109, 0.7724, 0.8287], ["Al", 0.2797, 0.525, 0.7533], ["O", 0.0814, 0.1046, 0.46], ["Ta", 0.8778, 0.857, 0.6832], ["O", 0.4004, 0.1966, 0.788], ["Ta", 0.9791, 0.2254, 0.8388], ["O", 0.4386, 0.8352, 0.741], ["O", 0.8745, 0.7789, 0.875], ["O", 0.2884, 0.0074, 0.7378], ["O", 0.1286, 0.641, 0.8872], ["Al", 0.0621, 0.397, 0.5052], ["O", 0.0664, 0.3037, 0.8008], ["O", 0.0951, 0.9524, 0.5253], ["O", 0.7058, 0.5185, 0.7265], ["O", 0.2167, 0.6017, 0.7942], ["O", 0.3541, 0.1981, 0.686], ["O", 0.0267, 0.2653, 0.9518], ["O", 0.9072, 0.3947, 0.7412], ["O", 0.409, 0.4235, 0.6676], ["O", 0.8961, 0.9149, 0.4514], ["Ta", 0.4554, 0.4187, 0.6122], ["Al", 0.2573, 0.5257, 0.5647], ["Ta", 0.6692, 0.0789, 0.9229], ["O", 0.4057, 0.7459, 0.8154], ["O", 0.463, 0.6954, 0.9523], ["O", 0.7279, 0.5991, 0.536], ["O", 0.7773, 0.1992, 0.9284], ["O", 0.8573, 0.8731, 0.9794], ["O", 0.8962, 0.5388, 0.6694], ["Al", 0.4252, 0.8298, 0.9267], ["O", 0.5861, 0.5178, 0.6047], ["O", 0.7215, 0.7848, 0.4845], ["O", 0.4797, 0.4517, 0.9209], ["Al", 0.0571, 0.3327, 0.7476], ["O", 0.1146, 0.5634, 0.6584], ["O", 0.3224, 0.7919, 0.8891], ["Al", 0.2106, 0.9412, 0.6395], ["O", 0.0365, 0.1983, 0.7276], ["O", 0.3609, 0.9158, 0.9648], ["Al", 0.5833, 0.5599, 0.9384], ["O", 0.5642, 0.0871, 0.4579], ["O", 0.6843, 0.9473, 0.7751], ["O", 0.2729, 0.6027, 0.7069], ["O", 0.8981, 0.0846, 0.8249], ["Al", 0.0377, 0.1047, 0.5206], ["O", 0.8545, 0.3538, 0.9913], ["O", 0.8651, 0.8828, 0.6241], ["O", 0.3853, 0.431, 0.5525], ["O", 0.7606, 0.9748, 0.8936], ["O", 0.5652, 0.8861, 0.9129], ["Al", 0.2622, 0.1759, 0.6419], ["O", 0.9867, 0.6205, 0.7582]]}, "definitions": "The barrier for holes is the channel's valence edge less the insulator's, and that for electrons is the insulator's conduction edge less the channel's. By our own rule, the glass's valence edge passes over one filled level for every 20 anions, which in oxides usually puts it 0.2 to 0.7 eV under the highest, and with nitrogen can put it further. Its conduction edge passes over up to as many empty levels that are spread over fewer than ten atoms.", "run_times": ["r²SCAN and HSE06 on the channel's crystal in our DFT code (8 atoms): 44 s on 16 vCPUs (Intel Xeon).", "melt, quench and vibrations of the glass with PET-MAD, 6 runs (110 atoms): 2,132 to 2,252 s each on 4 vCPUs (AMD EPYC).", "r²SCAN relaxation of the glass in our DFT code, 6 runs (110 atoms): 205 to 323 s each on 16 vCPUs (AMD EPYC, Intel Xeon).", "levels of the glass in our DFT code, once with HSE06 and twice with dielectric-dependent PBE0, 6 runs (110 atoms): 183 to 778 s each on 16 vCPUs (AMD EPYC, Intel Xeon).", "melt and quench of the insulator on the channel with PET-MAD, 10 runs (243 atoms): 1,032 to 1,824 s each on 16 vCPUs (AMD EPYC).", "r²SCAN relaxation of the stack in our DFT code, 10 runs (243 atoms): 218 to 941 s each on 16 vCPUs (AMD EPYC, Intel Xeon)."]}